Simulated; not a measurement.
{"formula": "Ta", "space_group": "Im-3m", "property": "sound speeds, the Debye temperature, and rough estimates of the thermal conductivity", "method": {"name": "Christoffel's equation for sound, starting from the crystal as relaxed in PBE+D3", "program": "dft", "run_in": "PBE+D3", "by_quantity": ["Debye temperature, longitudinal speed of sound, transverse speed of sound: PBE+D3, from the elastic constants"], "in_general": "The elastic constants, from strained cells in the ground state's own method, give the speeds and the Debye temperature. Cahill's model gives the conductivity of a glass, and Slack's formula a rough one for the crystal, with no scattering calculated and the anharmonicity guessed from Poisson's ratio. In our test on 51 measured crystals, with r²SCAN's elastic constants, Slack's was typically off by a factor of 2.6, either way. The ground state's own program gives the stresses. Our own scripts fit the elastic constants to them, and apply the published formulas."}, "values": {"longitudinal_sound_speed_of_a_polycrystal_in_km/s": 4.22, "shear_sound_speed_of_a_polycrystal_in_km/s": 2.05, "Debye_mean_of_the_sound_speeds_in_km/s": 2.3, "highest_sound_speed_in_any_direction_in_km/s": 4.32, "lowest_sound_speed_in_any_direction_in_km/s": 1.85, "acoustic_impedance_of_a_polycrystal_in_MRayl": 71.5, "Debye_temperature_from_the_elastic_constants_in_K": 263, "least_lattice_thermal_conductivity_at_300_K_by_Cahill's_model_in_W/(m_K)": 0.64, "lattice_thermal_conductivity_at_300_K_by_Slack's_formula_in_W/(m_K)": null}, "structure": {"cell": {"a": 3.286}, "sites": [["Ta", "2a", 0, 0, 0]], "relaxed_in": "PBE+D3", "starting_structure": "a measured one from the Crystallography Open Database"}, "notes_on_the_results": {"notes": ["Sound, from the elastic constants by the DFT code's PBE+D3: in a polycrystal 4.22 km/s lengthwise and 2.05 in shear, from a bulk modulus of 207 GPa, a shear modulus of 71.3 GPa and a density of 16.93 g/cm³. Its acoustic impedance is 71.5 MRayl.", "The three waves' speeds in km/s are 4.09, 2.20 and 2.20 along a. Over all directions they range from 1.85 to 4.32.", "Debye temperature: 263 K, from a mean speed of 2.30 km/s, which is over the single crystal's directions and weights the slowest waves most.", "Cahill's model gives 0.64 W/(m K) at 300 K for the conductivity that its lattice would have as a glass, which is roughly the least that it could have.", "In PBE+D3 it is a metal, whose electrons carry and scatter heat, so Slack's estimate is left out."]}, "run_times": {"this_calculation": ["PBE+D3 relaxation in a fixed cell for the elastic constants, 2 runs (1 atom, 29×29×29 k-mesh, 1 step): 6 to 10 s each on 4 vCPUs (AMD EPYC)."]}}